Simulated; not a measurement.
{"formula": "MnAgAu", "space_group": "I4mm", "property": "relaxed structure and formation energy", "method": {"name": "r²SCAN", "program": "dft", "known_error": "On magnetic metals in our tests, it missed measured formation enthalpies by 0.08 eV per atom and volumes by 2% on average. Its competing phases and elements may have used any of our builds. Put on one zero, their energies agreed within 0.13 meV per atom in nine of ten, but about one magnetic run in fifty ended in another state."}, "notes": ["A learned potential took the relaxation's first steps, and DFT finished it. No distortion of lower symmetry was looked for, except any that an order of spins or orbitals brings, so the crystal may be unstable against one.", "The values with spin–orbit coupling rest on a further run, with no atom moved and the spins started along c. All the others leave it out.", "The hull is built from a list of measured and predicted phases of these elements, in the same method. Most of those were relaxed by a learned potential and then loosely by DFT, which in a few left the potential's cell as it was.", "In our tests the cohesive energies of 22 transition metals missed by 0.4 eV per atom on average, and a compound carries its elements' errors in proportion.", "The states at the Fermi level are averaged over about 0.1 eV.", "The formation energy is relative to antiferromagnetic δ-Mn (lower in r²SCAN than its usual form), fcc Ag and fcc Au.", "Our list of phases has no other structure of this formula, so none was compared.", "r²SCAN can give a metal moments that are too large, or that the real one lacks, and can choose the wrong order.", "r²SCAN's large moments on Mn made several metals' volumes over 5% too large in our tests."], "values": {"formation_energy_eV_per_atom": -0.166, "energy_above_hull_meV_per_atom": 64, "cohesive_energy_eV_per_atom": 3.34, "band_gap_eV": 0.0, "states_at_fermi_level_per_eV_per_atom": 0.34, "unenhanced_sommerfeld_coefficient_mJ_per_K2_per_mol_of_atoms": 0.79, "density_g_per_cm3": 11.91, "volume_Å3_per_atom": 16.72, "magnetic_order": "ferromagnetic", "kind_of_order_is_decided_in_this_method": true, "net_moment_μB_per_formula_unit": 4.23, "formation_energy_with_spin_orbit_eV_per_atom": -0.174, "band_gap_with_spin_orbit_eV": 0.0, "states_at_fermi_level_with_spin_orbit_per_eV_per_atom": 0.33, "dimensions_of_bonding": 3, "is_polar": true, "nearest_neighbours_Å": {"Mn–Au": 2.75, "Mn–Ag": 2.8}, "neighbours": {"Mn": "5 Au (4 at 2.75 and 1 at 3.05 Å) and 5 Ag (4 at 2.80 and 1 at 2.94 Å)", "Ag": "5 Mn (4 at 2.80 and 1 at 2.94 Å) and 5 Au at 2.85 Å", "Au": "5 Mn (4 at 2.75 and 1 at 3.05 Å) and 5 Ag at 2.85 Å"}, "shortest_distances_of_other_pairs_Å": {"Mn–Mn": 3.37, "Ag–Ag": 3.37, "Au–Au": 3.37}, "lowest_mixture_of_other_formulas": [{"formula": "MnAu", "space_group": "P4/mmm", "share_of_atoms": 0.667, "formation_energy_eV_per_atom": -0.345, "structure_is_from": "the Materials Project"}, {"formula": "Ag", "share_of_atoms": 0.333}], "energy_above_that_mixture_meV_per_atom": 64}, "structure": {"cell": {"a": 3.369, "c": 8.838}, "sites": [["Mn", "2a", 0, 0, 0], ["Ag", "2a", 0, 0, 0.3325], ["Au", "2a", 0, 0, 0.6549]], "relaxed_in": "r²SCAN", "before_relaxation": {"source": "a calculated one from the Alexandria database", "space_group": "I4mm", "cell": {"a": 3.389, "c": 8.852}, "sites": [["Mn", "2a", 0, 0, 0], ["Ag", "2a", 0, 0, 0.3331], ["Au", "2a", 0, 0, 0.6547]]}}, "run_times": {"relaxation_and_ground_state": ["The learned potential PET-OMat, first guess at the structure, which DFT may not use (3 atoms): 11 s on 4 vCPUs (AMD EPYC).", "r²SCAN single point, 9 runs (spin-polarised): from 12 s (3 atoms, 200 k-points) to 50 s (6 atoms, 864 k-points) on 4 vCPUs (Intel Xeon), summing to 3.9 min.", "r²SCAN single point, 2 runs (12 atoms, spin-polarised): 32 s (256 k-points, light settings) and 57 s (1,152 k-points) on 16 vCPUs (Intel Xeon).", "r²SCAN relaxation (3 atoms, 864 k-points, spin-polarised, 4 steps): 18 s on 4 vCPUs (Intel Xeon).", "r²SCAN relaxation, 5 runs (spin-polarised): from 9 s (6 atoms, 384 k-points, 5 steps) to 36 s (12 atoms, 256 k-points, 5 steps) on 16 vCPUs, summing to 2.0 min.", "r²SCAN single point with band energies (3 atoms, 4,608 k-points, bands at 348 k-points, spin-polarised): 26 s on 16 vCPUs (Intel Xeon).", "r²SCAN single point with density of states (3 atoms, 3,087 k-points, spin-polarised): 42 s on 4 vCPUs (Intel Xeon).", "r²SCAN+SOC single point with density of states (3 atoms, 3,087 k-points): 43 s on 16 vCPUs (Intel Xeon).", "Together these used 95 vCPU-minutes."]}}